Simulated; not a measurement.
{"formula": "LiTlCo2F8", "space_group": "Cmmm", "property": "relaxed structure and formation energy", "method": {"name": "r²SCAN+U (U = 2.3 eV on Co)", "program": "our DFT code", "known_error": "On oxides and halides with a U in our tests, it missed measured formation enthalpies by 0.03 eV per atom and volumes by 1% on average. Its competing phases and elements may have used any of our builds. Put on one zero, their energies agreed within 0.13 meV per atom in nine of ten, but about one magnetic run in fifty ended in another state."}, "notes": ["A learned potential took the relaxation's first steps, and DFT finished it. No distortion of lower symmetry was looked for, except any that an order of spins or orbitals brings, so the crystal may be unstable against one.", "The values with spin–orbit coupling rest on a further run, with no atom moved and the spins started along c. All the others leave it out. In our tests on six compounds, our DFT code and VASP differed by 0.01 eV per atom on average in the coupling's effect on the formation energy.", "The hull is built from a list of measured and predicted phases of these elements, in the same method. Most of those were relaxed by a learned potential and then loosely by DFT, which in a few left the potential's cell as it was.", "The energies of the metals with a U, and of O₂, F₂ and Cl₂, each have a shift that is fitted to measured formation enthalpies.", "In our tests on fluorides of Cr and Co, the method favoured the metal's higher valence by about 0.2 eV per metal atom, which bears on the energy above the hull.", "A label such as F1 counts that element's sites, in the structure's order.", "The formation energy is relative to bcc Li, hcp Tl, Co's fitted energy and F₂'s fitted energy.", "Our list of phases has no other structure of this formula, so none was compared.", "Its gap is called direct or indirect in the zone of the magnetic cell, which is twice as large as the crystal's primitive cell and folds its bands.", "In our tests on five chlorides and bromides, the gap in r²SCAN with a U was up to 1.5 eV too narrow. We have tested no fluoride, whose gap may be several eV too narrow.", "r²SCAN+U can choose the wrong magnetic order, or give one to a crystal that really has none."], "caution": "Some of these results are doubtful; see the notes after them.", "values": {"formation_energy_eV_per_atom": -2.362, "energy_above_hull_meV_per_atom": 41, "band_gap_eV": 1.54, "gap_is_direct": false, "least_direct_gap_eV": 1.6, "density_g_per_cm3": 5.35, "volume_Å3_per_atom": 12.44, "magnetic_order": "antiferromagnetic", "kind_of_order_is_decided_in_this_method": true, "net_moment_μB_per_formula_unit": 0.0, "formation_energy_with_spin_orbit_eV_per_atom": -2.35, "band_gap_with_spin_orbit_eV": 1.55, "dimensions_of_bonding": 3, "is_polar": false, "nearest_neighbours_Å": {"Co–F": 2.01, "Li–F": 2.06, "Tl–F": 2.16}, "neighbours": {"Li": "6 F (4 at 2.06 and 2 at 2.09 Å) [LiF₆ octahedron, angles 84 to 96°]", "Tl": "6 F (4 at 2.16 and 2 at 2.20 Å) [TlF₆ octahedron, angles 79 to 101°]", "Co": "6 F (2 at 2.01, 2 at 2.03 and 2 at 2.11 Å) [CoF₆ octahedron, angles 72 to 102°]", "F1": "2 Co at 2.01 Å and 1 Li at 2.09 Å", "F2": "2 Co at 2.11 Å and 1 Tl at 2.20 Å", "F3": "1 Co at 2.03 Å, 1 Li at 2.06 Å and 1 Tl at 2.16 Å"}, "shortest_distances_of_other_pairs_Å": {"Co–Co": 2.99, "Li–Tl": 3.2, "Li–Co": 3.71, "Tl–Co": 3.8}, "lowest_mixture_of_other_formulas": [{"formula": "CoF2", "space_group": "P4_2/mnm", "share_of_atoms": 0.5, "formation_energy_eV_per_atom": -2.363, "structure_is_from": "the Materials Project"}, {"formula": "LiTlF4", "space_group": "I4_1/a", "share_of_atoms": 0.5, "formation_energy_eV_per_atom": -2.443, "structure_is_from": "OQMD"}], "energy_above_that_mixture_meV_per_atom": 41}, "structure": {"cell": {"a": 6.794, "b": 6.873, "c": 6.396}, "sites": [["Li", "2a", 0, 0, 0], ["Tl", "2d", 0, 0, 0.5], ["Co", "4l", 0, 0.5, 0.2339], ["F", "4i", 0, 0.3046, 0], ["F", "4j", 0, 0.3197, 0.5], ["F", "8o", 0.2015, 0, 0.2398]], "relaxed_in": "r²SCAN+U (U = 2.3 eV on Co)", "before_relaxation": {"source": "a calculated one from the Alexandria database", "space_group": "Cmmm", "cell": {"a": 6.897, "b": 7.002, "c": 6.453}, "sites": [["Li", "2a", 0, 0, 0], ["Tl", "2d", 0, 0, 0.5], ["Co", "4l", 0, 0.5, 0.2341], ["F", "4i", 0, 0.3069, 0], ["F", "4j", 0, 0.3199, 0.5], ["F", "8o", 0.2024, 0, 0.2396]]}}, "notes_on_the_results": {"notes": ["Through its 6 F, Li shares edges with 2 Tl, and corners with 8 Co. Through its 6 F, Tl shares edges with 2 Li, and corners with 8 Co. Through its 6 F, Co shares edges with 2 Co, and corners with 4 Li and 4 Tl.", "Occupations of the d shells' natural orbitals, out of 1 for each spin, with U = 2.3 eV on Co: Co, majority 1.00 × 4, 0.99 and minority 1.00 × 2, 0.09 × 2, 0.03.", "The electrons with a U may settle in several states, and this is the lowest that a search found in this cell."]}, "run_times": {"relaxation_and_ground_state": ["The learned potential PET-OMat, first guess at the structure, which DFT may not use (12 atoms): 9 s on 4 vCPUs (AMD EPYC).", "Our DFT code, r²SCAN+U single point, 22 runs: from 9 s (12 atoms, 36 k-points, spin-polarised, light settings) to 34 s (24 atoms, 24 k-points, spin-polarised, light settings) on 4 vCPUs (Intel Xeon), summing to 7.2 min.", "Our DFT code, r²SCAN+U single point, 2 runs (24 atoms, 128 k-points, spin-polarised): 33 to 97 s each on 16 vCPUs (Intel Xeon).", "Our DFT code, r²SCAN+U search for the lowest filling of the orbitals, 2 runs (spin-polarised, light settings): 27 s (24 atoms, 12 k-points) and 2.6 min (12 atoms, 3×3×3 k-mesh) on 4 vCPUs (Intel Xeon).", "Our DFT code, r²SCAN+U relaxation (12 atoms, 72 k-points, spin-polarised, 6 steps): 17 s on 16 vCPUs (Intel Xeon).", "Our DFT code, r²SCAN+U single point with band energies, 3 runs (24 atoms, spin-polarised): from 15 s (24 k-points, bands at 12 k-points) to 63 s (128 k-points, bands at 93 k-points) on 16 vCPUs (Intel Xeon), summing to 1.8 min.", "Our DFT code, r²SCAN+U+SOC single point with band energies (24 atoms, 24 k-points, bands at 12 k-points): 67 s on 16 vCPUs (Intel Xeon).", "Together these used 2.1 vCPU-hours."]}}